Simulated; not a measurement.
{"formula": "HfZrMoAu", "space_group": "P4mm", "property": "electric field gradients and quadrupole couplings", "method": {"name": "r²SCAN", "program": "dft", "known_error": "These runs use's own PAW data, which differ from the ground state's."}, "notes": ["The gradients are for atoms at rest. Vzz is the tensor's principal value of largest size. A coupling is the size of eQVzz/h, for the isotope's tabulated quadrupole moment Q (Stone, IAEA, INDC(NDS)-0833, 2021).", "Spin–orbit coupling is left out, which can move the gradients at and beside Hf and Au. In our tests it moved some heavy elements' by next to nothing, and Bi's in Bi₂Se₃ by over half."], "caution": "Some of these results are doubtful; see the notes after them.", "structure": {"cell": {"a": 3.398, "c": 6.566}, "sites": [["Hf", "1a", 0, 0, 0], ["Zr", "1a", 0, 0, 0.4703], ["Mo", "1b", 0.5, 0.5, 0.2333], ["Au", "1b", 0.5, 0.5, 0.7394]], "relaxed_in": "r²SCAN", "starting_structure": "a calculated one from the Alexandria database"}, "values": {"sites": {"Hf": {"Vzz_1e21_V_per_m2": 8.63, "asymmetry": 0.0, "isotope": "177Hf", "quadrupole_coupling_size_MHz": 703, "highest_NQR_line_MHz": 151}, "Zr": {"Vzz_1e21_V_per_m2": 3.32, "asymmetry": 0.0, "isotope": "91Zr", "quadrupole_coupling_size_MHz": 14.1, "highest_NQR_line_MHz": 4.24}, "Mo": {"Vzz_1e21_V_per_m2": 10.5, "asymmetry": 0.0, "isotope": "95Mo", "quadrupole_coupling_size_MHz": 5.56, "highest_NQR_line_MHz": 1.67}, "Au": {"Vzz_1e21_V_per_m2": -23.4, "asymmetry": 0.0, "Vzz_axis": "along c (towards a neighbouring Mo)", "isotope": "197Au", "quadrupole_coupling_size_MHz": 310, "highest_NQR_line_MHz": 155}}}, "ground_state": {"method": "r²SCAN", "program": "dft", "energy_above_hull_meV_per_atom": 12, "magnetic_order": "none"}, "notes_on_the_results": {"notes": ["By Löwdin's projections in the DFT code, Au's d orbitals hold 9.53 electrons, and dxy + dx²−y² − (dxz + dyz)/2 − dz² is +0.03, with z along the axis of Vzz. These counts move charge from anions to cations, so they compare only between sites with like neighbours, and to about 0.03 electron. A positive imbalance makes Vzz more positive, but uneven p orbitals, which aren't counted, often outweigh it.", "The gradient at Au is less sure than the known error says. Those of linear gold(I) were 11 to 38% too small, and those of square-planar gold(III) up to 1.9 mm/s off, most of all where the measured one is near zero.", "At Hf, Zr and Mo, a coarser mesh of k-points may change the gradient by up to a quarter, or by 0.04 × 10²¹ V/m² where it is small."]}, "run_times": {"this_property": ["r²SCAN single point with electric field gradients (4 atoms, 12,696 k-points): 5.3 min on 4 vCPUs (Intel Xeon).", "r²SCAN single point with electric field gradients on a coarser k-mesh as a check (4 atoms, 5,202 k-points): 72 s on 4 vCPUs (Intel Xeon).", "r²SCAN single point (4 atoms, 2,744 k-points): 33 s on 4 vCPUs (AMD EPYC).", "Together these used 28 vCPU-minutes."]}}